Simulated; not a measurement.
{"formula": "Ti3Ir2Si3", "space_group": "Cmcm", "property": "optical response and colour of a metal", "method": {"name": "r²SCAN", "program": "dft", "known_error": "In our tests on 21 metals, its reflectance near 633 nm missed the measured one by 4 percentage points in the median, but by 19 to 28 in copper, TiN and AuAl₂, and in an earlier test by 38 in VN."}, "notes": ["The spectrum is that of independent particles, without local fields or spin–orbit coupling. The free electrons' damping isn't calculated, but taken as 0.1 eV. The transitions between bands are smeared by 0.1 eV, and their lifetimes, which would smooth peaks and dips, are left out.", "A reflectance is a flat surface's at normal incidence, and the colour is that of its mirror reflection in daylight. They and ε are means over polarisations. The film is free-standing and has that mean ε, and the sunlight is AM1.5G. The sphere is far smaller than the wavelength, and a value for a range is a mean over photon energy.", "The lowest plasmon is taken as the first energy at which ε₁ rises through zero with an ε₂ under 2, or under 5 if that zero is sharp. The strongest peak of energy loss can lie far higher. Over 8 eV ε₁ often grazes zero, so the plasmon can be many eV wide, and another zero could have counted. Its energy hasn't been tested against measurement."], "values": {"unscreened_plasma_energy_of_free_electrons_eV": 3.09, "least_unscreened_plasma_energy_over_polarisations_eV": 2.95, "polarisation_of_plasmon_and_onset": "none, as they are those of the mean ε", "lowest_plasmon_eV": 20.98, "interband_onset_eV": null, "reflectance_percent": {"450 nm": 49, "550 nm": 53, "633 nm": 54, "650 nm": 54}, "permittivity_at_633_nm": {"ε1": 4.3, "ε2": 24}, "interband_ε2": {"0.5 eV": 43, "0.75 eV": 29, "1 eV": 21, "1.25 eV": 24, "1.5 eV": 26, "2 eV": 23, "3 eV": 15, "5 eV": 11}, "colour_CIELAB": {"L*": 77, "a*": 0, "b*": 3, "C*": 3}, "sunlight_absorbed_by_an_opaque_piece_percent": 47, "daylight_through_a_10_nm_film_percent": 21, "width_of_hyperbolic_range_eV": 0.0, "absorption_of_a_small_sphere_in_water_um2_per_um3": {"400 to 700 nm": 13, "700 to 1350 nm": 4.3}, "mean_interband_ε2_from_800_to_2500_nm": 27}, "structure": {"cell": {"a": 3.815, "b": 10.032, "c": 12.389}, "sites": [["Ti", "4c", 0, 0.1477, 0.25], ["Ti", "8f", 0, 0.4329, 0.116], ["Ir", "8f", 0, 0.2751, 0.587], ["Si", "4c", 0, 0.8569, 0.25], ["Si", "8f", 0, 0.1003, 0.0454]], "relaxed_in": "r²SCAN", "starting_structure": "a guess, made by putting other elements into a known structure and scaling its cell"}, "ground_state": {"method": "r²SCAN", "program": "dft", "energy_above_hull_meV_per_atom": 82, "magnetic_order": "none"}, "notes_on_the_results": {"notes": ["The free electrons' plasma energy is 3.09 eV (2.9 along a, 3.1 along b and 3.2 along c). The mean ε₁ first rises through zero at 0.83 eV, but with an ε₂ of 26 that is too damped to count as a plasmon. The lowest zero that is sharp, or has little loss, is the plasmon at 20.98 eV.", "Up to 8 eV, the mean ε₂ of the transitions between bands has a local peak of 27 at 1.6 eV. It is already over 1 at 0.3 eV, the lowest energy that is looked at, so no onset is given. A clear window, in which it stays under 1 just above the plasmon, is looked for only where the plasmon lies under 5 eV.", "At 633 nm, depending on the polarisation, it reflects 57% along a, 54% along b and 50% along c, a contrast of 7 points.", "The absorption of a small sphere of it in water has no strong, clear peak between 0.5 and 5 eV, but rises to 43 μm² per μm³ by 5 eV. The sphere's plasmon needs ε₁ near −3.5 and a small ε₂.", "From 3.49 eV to 4.33 eV, ε₁ is negative for one polarisation and positive for another, and that is the widest of several such stretches. But to count as hyperbolic it has to be larger in size than ε₂ in both, and no such range is 0.05 eV wide. Within that stretch it comes nearest at 4.16 eV, where ε is −0.81 + 11i along a, 0.72 + 9.0i along b and 0.95 + 11i along c."]}, "run_times": {"this_property": ["r²SCAN single point with independent-particle optics (16 atoms, 288 k-points, 144-point k-mesh for the optics, 207 bands, k·p interpolation between the k-points): 52 s on 16 vCPUs (Intel Xeon)."]}}